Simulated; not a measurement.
{"formula": "Ca4OCl6", "space_group": "P6_3mc", "property": "refractive index and optical absorption", "method": {"name": "r²SCAN by independent particles, moved to HSE06's gap, without excitons, local fields, phonons or spin–orbit coupling", "program": "dft", "known_error": "In our tests on 54 crystals with direct gaps over 1.2 eV, it missed the refractive index measured below the gap by 3% on average, while Abbe numbers were about a quarter too high, and absorption near the edge was often only half the measured."}, "notes": ["The onsets share the error of HSE06's gap. In our tests on 19 crystals other than halides to which it gave over 6 eV, HSE06 missed the measured gap, mostly an edge of absorption, by 0.65 eV on average, and was usually too narrow.", "Coordinates of k are in the reciprocal axes of the conventional cell.", "The remaining notes are on the crystal's structure and ground state.", "The gap of a halide in r²SCAN is typically 25 to 35% too narrow, by our tests."], "values": {"refractive_index_at_long_wavelengths": 1.78, "electronic_permittivity": 3.15, "refractive_index_at_589_nm": 1.8, "refractive_index_at_589_nm_by_polarisation": {"across c": 1.8, "along c": 1.81}, "birefringence_at_long_wavelengths": 0.009, "birefringence_at_589_nm": 0.009, "abbe_number": 44, "onset_of_direct_absorption_at_1_per_μm_eV": 6.9, "onset_above_band_gap_eV": 0.11, "onset_of_direct_absorption_at_10_per_μm_eV": 7.05, "direct_absorption_at_589_nm_per_μm": 0, "efficiency_of_an_ideal_solar_cell_0.5_μm_thick_by_direct_absorption_percent": 0.0}, "structure": {"cell": {"a": 9.055, "c": 6.849}, "sites": [["Ca", "2b", "1/3", "2/3", 0], ["Ca", "6c", 0.1985, 0.8015, 0.4267], ["O", "2b", "1/3", "2/3", 0.3209], ["Cl", "6c", 0.1372, 0.8628, 0.0425], ["Cl", "6c", 0.4635, 0.5365, 0.7178]], "relaxed_in": "r²SCAN", "starting_structure": "a calculated one from the Materials Project"}, "ground_state": {"method": "r²SCAN", "program": "dft", "energy_above_hull_meV_per_atom": 0, "magnetic_order": "none"}, "notes_on_the_results": {"notes": ["Every transition is moved up by 0.69 eV, which makes the least direct gap 6.83 eV, as in HSE06. The band gap in HSE06 is 6.78 eV, and without phonons nothing is absorbed between the two.", "The transition across r²SCAN's least direct gap, at a point near k = (0.5, 0, 0.08), is forbidden or nearly so: its Kane energy 2|p|²/m is under 0.01 eV. The first transition at that point whose mean Kane energy is 1 eV or more lies 0.39 eV higher.", "The polarisations' onsets lie close together: their spread, from where one reaches 1 per μm to where all do, is 0.08 eV.", "Up to 14 eV, the mean ε₂, smoothed, has peaks of 6.5 at 8.5 eV and 6.0 at 9.3 eV."]}, "run_times": {"this_property": ["HSE06 single point with band energies (22 atoms, 12 k-points, bands at 7 k-points): 56 s on 16 vCPUs (AMD EPYC).", "r²SCAN single point with independent-particle optics, 2 runs (22 atoms, 36 k-points): 46 s (1 k-point for the optics, 99 empty bands) and 15 min (139 empty bands) on 4 vCPUs (AMD EPYC).", "Together these used 77 vCPU-minutes."]}}